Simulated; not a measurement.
{"formula": "BaLaPt2Sb2", "space_group": "P-3m1", "property": "relaxed structure and formation energy", "method": {"name": "r²SCAN+rVV10", "program": "our DFT code"}, "notes": ["A learned potential took the relaxation's first steps, and DFT finished it. No distortion of lower symmetry was looked for, except any that an order of spins or orbitals brings, so the crystal may be unstable against one.", "The values with spin–orbit coupling rest on a further run, with no atom moved. All the others leave it out. In our tests on six compounds, our DFT code and VASP differed by 0.01 eV per atom on average in the coupling's effect on the formation energy.", "The hull is built from a list of measured and predicted phases of these elements, in the same method. Most of those were relaxed by a learned potential and then loosely by DFT, which in a few left the potential's cell as it was.", "In our tests the cohesive energies of 22 transition metals missed by 0.4 eV per atom on average, and a compound carries its elements' errors in proportion.", "The states at the Fermi level are averaged over about 0.1 eV.", "Our list of phases has no other structure of this formula, so none was compared."], "values": {"formation_energy_eV_per_atom": -1.219, "energy_above_hull_meV_per_atom": 0, "cohesive_energy_eV_per_atom": 5.27, "band_gap_eV": 0.0, "states_at_fermi_level_per_eV_per_atom": 0.26, "unenhanced_sommerfeld_coefficient_mJ_per_K2_per_mol_of_atoms": 0.61, "density_g_per_cm3": 9.2, "volume_Å3_per_atom": 27.36, "magnetic_order": "none", "formation_energy_with_spin_orbit_eV_per_atom": -1.196, "band_gap_with_spin_orbit_eV": 0.0, "states_at_fermi_level_with_spin_orbit_per_eV_per_atom": 0.35, "dimensions_of_bonding": 3, "is_polar": false, "nearest_neighbours_Å": {"Pt–Sb": 2.64, "La–Pt": 3.27, "Ba–Sb": 3.53}, "neighbours": {"Ba": "6 Sb at 3.53 Å and 6 Pt at 3.71 Å", "La": "6 Pt at 3.27 Å and 6 Sb at 3.44 Å", "Pt": "3 Sb at 2.64 Å, 3 La at 3.27 Å and 3 Ba at 3.71 Å", "Sb": "3 Pt at 2.64 Å, 3 La at 3.44 Å and 3 Ba at 3.53 Å"}, "lowest_mixture_of_other_formulas": [{"formula": "BaPtSb", "space_group": "P-6m2", "share_of_atoms": 0.5, "formation_energy_eV_per_atom": -1.071, "structure_is_from": "the Materials Project"}, {"formula": "LaPtSb", "space_group": "P6_3mc", "share_of_atoms": 0.5, "formation_energy_eV_per_atom": -1.325, "structure_is_by_analogy": true}], "energy_above_that_mixture_meV_per_atom": -21}, "structure": {"cell": {"a": 4.551, "c": 9.153}, "sites": [["Ba", "1a", 0, 0, 0], ["La", "1b", 0, 0, 0.5], ["Pt", "2d", "1/3", "2/3", 0.2864], ["Sb", "2d", "1/3", "2/3", 0.7419]], "relaxed_in": "r²SCAN+rVV10", "before_relaxation": {"source": "a guess, made by putting other elements into another crystal's structure, and relaxing or resizing it with learned potentials", "space_group": "P-3m1", "cell": {"a": 4.578, "c": 9.123}, "sites": [["Ba", "1a", 0, 0, 0], ["La", "1b", 0, 0, 0.5], ["Pt", "2d", "1/3", "2/3", 0.2804], ["Sb", "2d", "1/3", "2/3", 0.7309]]}}, "notes_on_the_results": {"notes": ["The formation energy is relative to bcc Ba, double hcp La, fcc Pt and rhombohedral Sb.", "The relaxed crystal is itself among the listed phases, one built by analogy with a form of BaLaPd₂Sb₂.", "No lower state came from starting with parallel spins."], "on_the_method": {"known_error": "On compounds with a large volume per atom in our tests, it missed measured formation enthalpies by 0.06 eV per atom and volumes by 1.7% on average. Its competing phases and elements may have used any of our builds. Put on one zero, their energies agreed within 0.13 meV per atom in nine of ten, but about one magnetic run in fifty ended in another state."}}, "run_times": {"relaxation_and_ground_state": ["The learned potential PET-MAD, first guess at the structure, which DFT may not use (6 atoms): 13 s on 4 vCPUs (AMD EPYC).", "Our DFT code, r²SCAN+rVV10 single point, 5 runs (6 atoms): from 7 s (243 k-points, light settings) to 13 s (576 k-points) on 4 vCPUs (AMD EPYC), summing to 50 s.", "Our DFT code, r²SCAN+rVV10 relaxation (6 atoms, 243 k-points, 6 steps): 11 s on 16 vCPUs (AMD EPYC).", "Our DFT code, r²SCAN+rVV10 single point with band energies (6 atoms, 375 k-points, bands at 191 k-points): 10 s on 16 vCPUs (AMD EPYC).", "Our DFT code, r²SCAN+rVV10 single point with density of states (6 atoms, 196 k-points, 1,568-point k-mesh for the density of states): 9 s on 16 vCPUs (AMD EPYC).", "Our DFT code, r²SCAN+rVV10+SOC single point with density of states (6 atoms, 196 k-points, 1,568-point k-mesh for the density of states): 22 s on 16 vCPUs (AMD EPYC).", "Together these used 18 vCPU-minutes."]}}